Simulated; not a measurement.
{"formula": "LiB2N2H11", "space_group": "P2_1/c", "property": "large polarons", "method": {"name": "r²SCAN+rVV10, by Fröhlich's model and Feynman's solution of it, from the band masses, the Born charges and the vibrations at Γ, with the response to a field in r²SCAN", "program": "dft", "known_error": "In our tests on six simple semiconductors and halides, the electrons' coupling lay within 20% of the value that follows from measurements in five (listed by Devreese, arXiv:cond-mat/0004497) and was half of it in CuCl (whose measured phonon we took from memory), and holes, edges of d or f bands and compounds of Pb, Bi or Po weren't tested."}, "notes": ["Masses are in electron masses, at the polar phonons' energy from each band edge, and α is the Fröhlich coupling. The model leaves out short-range forces, which can trap a carrier whatever its α.", "Here k is in the reciprocal vectors of the cell that is given.", "The remaining notes are on the crystal's structure and ground state.", "The gap in r²SCAN+rVV10 is typically 20 to 30% too narrow, by our tests."], "caution": "Some of these results are doubtful; see the notes after them.", "structure": {"cell": {"a": 6.765, "b": 14.346, "c": 5.021, "beta": 99.48}, "sites": [["Li", "4e", 0.0903, 0.0828, 0.1999], ["B", "4e", 0.0611, 0.587, 0.7746], ["B", "4e", 0.4291, 0.1445, 0.0994], ["N", "4e", 0.0038, 0.6516, 0.9945], ["N", "4e", 0.4554, 0.1237, 0.7967], ["H", "4e", 0.0828, 0.2055, 0.5883], ["H", "4e", 0.0827, 0.0367, 0.821], ["H", "4e", 0.1185, 0.6282, 0.5842], ["H", "4e", 0.129, 0.6834, 0.0942], ["H", "4e", 0.1971, 0.5344, 0.8751], ["H", "4e", 0.2746, 0.1891, 0.0933], ["H", "4e", 0.344, 0.0818, 0.7011], ["H", "4e", 0.4105, 0.5925, 0.7158], ["H", "4e", 0.419, 0.0707, 0.2159], ["H", "4e", 0.4278, 0.6893, 0.2921], ["H", "4e", 0.4528, 0.1842, 0.6884]], "relaxed_in": "r²SCAN+rVV10", "starting_structure": "a calculated one from the Materials Project"}, "values": {"electron_frohlich_coupling": null, "electron_polaron_binding_meV": null, "electron_polaron_mass_m_e": null, "hole_frohlich_coupling": 6.73, "hole_polaron_binding_meV": null, "hole_polaron_mass_m_e": null, "mean_longitudinal_polar_phonon_meV": 53}, "ground_state": {"method": "r²SCAN+rVV10", "program": "dft", "energy_above_hull_meV_per_atom": 42, "magnetic_order": "none"}, "notes_on_the_results": {"notes": ["ε∞ is 2.50 and ε₀ is 4.42, and 1/ε∞ − 1/ε₀, as a mean over directions, is 0.171. The longitudinal polar modes that screen most lie between 25 and 162 meV. One mean stands for them only roughly.", "Electrons, at Γ: the conductivity mass is 1.3, and α uses ⟨√m⟩² = 1.3. Summed over the polar modes, α is 3.32, and with a mean phonon of 54 meV the length √(ħ/2mω) is 7.4 Å. The polaron is bound by 186 meV, and its mass is 3.0. With the band's anisotropy, the coupling adds to the polaron's mass, to first order, as α = 3.73 would in a round band. By direction and band, the masses run from about 0.85 to 3.2 or more, so one mass stands for them only roughly. None of these numbers for the electrons counts as a value, since in r²SCAN+rVV10 another valley at a point near k = (0.18, 0, −0.45), or a flat stretch of the band, lies within 0.05 eV of their edge, and the model leaves that out.", "Holes, at a point near k = (0.08, 0.07, 0.41): the conductivity mass is 4.3, and α uses ⟨√m⟩² = 4.8. Summed over the polar modes, α is 6.73, and with a mean phonon of 52 meV the length √(ħ/2mω) is 3.9 Å. The polaron is bound by 401 meV, and its mass is 57. By direction and band, the masses run from about 2.3 to 16 or more, so one mass stands for them only roughly. The polaron's binding and mass count as no value, since so strongly coupled a carrier may well trap itself and hop, which a large polaron's model doesn't describe.", "Each band within 0.12 eV of an edge is calculated out to 0.4 Å⁻¹ from it, and interpolated smoothly between the calculated directions. The conductivity mass is from the carriers' mean squared speed in those bands, by Boltzmann's weights. Their kT is set to two fifths of the phonons' energy, so that a parabolic band's current would be carried at that energy.", "For the coupling and the range of masses, a band is taken as a parabola in each direction, which understates α and the polaron's mass where it flattens further out. Where it doesn't reach the phonons' energy, the parabola is fitted where it comes nearest to that, and is rough. In the coupling, a split-off band counts by its Boltzmann factor at 300 K, or is left out if it's over 0.04 eV away and flat in some direction. A polaron's mass is the conductivity mass times the factor that Feynman's whole solution gives for the ellipsoid that best fits its band.", "The lowest vibration at Γ, at 40 cm⁻¹, is too near zero to tell whether the crystal would distort."]}, "run_times": {"this_property": ["r²SCAN+rVV10 finite-difference Γ-point phonons with their ground state (64 atoms, 20 k-points): 13 min on 16 vCPUs (Intel Xeon).", "r²SCAN DFPT permittivity and Born charges with their ground state (64 atoms, 20 k-points, further k-points of its own for the field's response): 24 s on 16 vCPUs (AMD EPYC).", "r²SCAN+rVV10 single point with band energies, 5 runs (64 atoms, 20 k-points): from 5 s (bands at 10 k-points) to 22 s (bands at 105 k-points) on 16 vCPUs, summing to 63 s.", "Together these used 4.0 vCPU-hours."]}}